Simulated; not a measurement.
{"formula": "YZr2F11", "space_group": "Ibam", "property": "surface energy and band edges", "of": {"face": "(1 0 1)", "termination": "half a plane of YF2, with ZrF2 at 0.72 Å beneath it as cut"}, "method": {"name": "r²SCAN on a slab", "program": "dft"}, "notes": ["The cut leaves half of one plane on each side, and a face that ends in a whole plane can have very different values.", "The cut breaks 7.7 Y–F (2.27 to 2.29 Å) and 7.7 Zr–F (2.04 to 2.08 Å) bonds per nm², for the two new faces together.", "The slab is bare and stoichiometric. A learned potential (PET-OMat) chose its cut and starting positions, from which r²SCAN relaxed it, with its middle held.", "The remaining notes are on the crystal's structure and ground state.", "The gap of a halide in r²SCAN is typically 25 to 35% too narrow, by our tests."], "caution": "Some of these results are doubtful; see the notes after them.", "values": {"surface_energy_J_per_m2": null, "ionisation_energy_eV": null, "electron_affinity_eV": null}, "structure": {"cell": {"a": 7.747, "b": 9.923, "c": 10.594}, "sites": [["Y", "4a", 0, 0, 0.25], ["Zr", "8j", 0.1369, 0.3184, 0], ["F", "4d", 0.5, 0, 0], ["F", "8j", 0.1286, 0.7174, 0], ["F", "16k", 0.101, 0.1804, 0.14], ["F", "16k", 0.2286, 0.0752, 0.3671]], "relaxed_in": "r²SCAN", "starting_structure": "a calculated one from the Alexandria database", "slab": {"atoms": 168, "thickness_A": 18.8, "surface_cell": {"a": 9.92, "b": 13.12, "gamma": 90.0}}}, "ground_state": {"method": "r²SCAN", "program": "dft", "energy_above_hull_meV_per_atom": 9, "magnetic_order": "none"}, "notes_on_the_results": {"notes": ["More than 3.5 Å below the face, neighbouring atoms move 0.9 Å against each other as the slab relaxes, so it may no longer be a piece of this crystal. So its figures are unreliable, and none is given as a value."], "on_the_method": {"known_error": "None applies, since it gives no value."}}, "run_times": {"this_property": ["The learned potential PET-OMat, first guess at the structure, which DFT may not use (28 atoms): 13 s on 4 vCPUs (AMD EPYC).", "The learned potential PET-OMat, screening and relaxations of candidate slabs, 5 runs: from 2.3 min (at most 128 atoms, 1 face) to 16 min (at most 128 atoms, 13 faces) on 16 vCPUs, summing to 37 min.", "r²SCAN relaxation in a fixed cell, 7 runs (4 k-points, cell with vacuum): from 50 s (84 atoms, 6 steps) to 4.8 min (168 atoms, 10 steps) on 16 vCPUs (Intel Xeon), summing to 15 min.", "r²SCAN single point, 16 runs: from 10 s (28 atoms, 42 k-points) to 12 min (84 atoms, 49 k-points, cell with vacuum) on 16 vCPUs, summing to 26 min.", "r²SCAN single point, 2 runs (28 atoms, 36 k-points): 31 to 35 s each on 4 vCPUs (Intel Xeon).", "r²SCAN single point with band energies, 3 runs (6 k-points, cell with vacuum): from 1.7 min (140 atoms, bands at 17 k-points) to 7.6 min (168 atoms, bands at 12 k-points) on 16 vCPUs, summing to 13 min.", "r²SCAN single point with band energies, 2 runs (28 atoms, bands at 1 k-point): 18 s (16 k-points) and 21 s (3×3×3 k-mesh) on 4 vCPUs (Intel Xeon).", "HSE06 single point with band energies (28 atoms, 16 k-points, bands at 3 k-points): 16 s on 16 vCPUs (AMD EPYC).", "HSE06 single point, 2 runs (84 atoms, cell with vacuum): 84 s (2 k-points) and 4.1 min (4 k-points) on 16 vCPUs (Intel Xeon).", "Together these used 26 vCPU-hours.", "These runs were for 6 cuts of its faces together."]}}